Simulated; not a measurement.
{"property": "binding energies and charge levels of a defect pair", "host": "bulk hexagonal BN", "formula": "BN", "space_group": "P6_3/mmc", "defect": "Mg on a site of B next to an interstitial H", "symbol": "Mg_B–H_i", "method": "The defects' values and the gaps are calculated by DFT, and not measured. The main ones are the hybrid HSE06's, with PBE0's and r²SCAN's beside them where those were obtained. The program is the DFT code, a plane-wave PAW code, at 420 eV, with one mean-value k-point in each supercell. In every functional the cell is held at the measured lattice, and the host's sites and the distances between them are r²SCAN's. At each charge r²SCAN relaxed many starts in the small cell (sites, bonds made or broken, spins and random moves), and the best of those in the main cell. HSE06 then relaxed the best few at the charges that might be stable, with further starts where a carrier might settle on one atom. PBE0, whose gap is wider, relaxed HSE06's lowest states again. Charged cells have Kumagai and Oba's correction (Phys. Rev. B 89, 195205), by our own code, with the static permittivity. Band edges are the perfect crystal's in the same functional, a hybrid's from a coarse mesh plus r²SCAN's change to a fine one, and they aren't shifted to the measured gap. As a check of the size, r²SCAN's lowest structures were relaxed again in the large cell. There is no spin–orbit coupling, dispersion term or vibrational energy. Each run's spin is collinear and fixed. Open shells with no net spin were tried only on dangling bonds in a covalent crystal, or where some moments had turned over by themselves. Holes on separate anions were mostly tried only with parallel spins, so their net spin is undecided.", "known_error": "Against 60 measured levels of pairs, most of them in Si and none a deep one in an oxide, this method's HSE06 missed by 0.09 eV on average and by at most 0.42, so close levels or spins may be in the wrong order, and 14 of the 60 came out metastable or at or beyond a band's edge. Against 18 measured binding energies HSE06 missed by 0.21 eV on average and by at most 0.74, nearly always binding too strongly. Other functionals' values weren't checked against measurements. Levels in wide-gap oxides and nitrides are probably less sure, since they move with the share of exact exchange. The large cell moved about 95% of r²SCAN's levels and bindings by 0.09 eV or less, though it tends to move a layered host's further. Searching 61 defects again, with three times the random moves, found a lower state in HSE06 for 5 of them, by 0.2 to 0.5 eV, and at 7 of 183 stable charges.", "definitions": "The two parts are nearest neighbours of their kinds of site, and an interstitial lies beside its partner or on an atom beside it. A binding energy is the separate parts' energy less the pair's, so it's positive where they attract. At a fixed charge the parts share it in the cheapest way that their counted states allow, which may leave a hole (h⁺) or an electron (e⁻) to the crystal. At a given Fermi level each has its own stable charge, and electrons come and go at that level. A neutral defect is the lowest of its neutral state and its charged ones with their carriers given to the crystal, at the band's edge or self-trapped. Each charge has the lowest sites, shape and spin that were found for it, so a level may join states on unlike sites. Levels are thermodynamic. Stable charges, structures and unlabelled values are HSE06's. A level at or just beyond an edge is of a localised state, and may lie inside the real gap, above all where HSE06's is too narrow. Another functional's values are for the same charges, from its own valence band, and may lie outside its own gap. They're left out where no such state was obtained in it, or its lowest isn't counted. A state isn't counted if a carrier has over 30% of its weight spread on the far half of the atoms, so shallow, hydrogen-like levels are missing, and such a donor or acceptor shows as charged across the gap. Nor is one in which the host breaks down at an extreme charge, by joining its anions with more holes than the parts bring or by further atoms leaving their sites, though most that have a milder charge's shape do count, as do most pairs with v_O at +2. Such states weren't searched in full. A state's energy is its cell's less the perfect cell's, with its electrons exchanged at the valence band's top and no reservoir for its atoms. Its nearest atoms are in Å from its middle. An atom's moment is the spin in its share of the cell, which can be a neighbour's dangling bond's. A small v is a vacancy.", "notes_with_values_in_HSE06_unless_they_name_another_method": ["Some of these results are doubtful; see the notes after them."], "band_gap_eV": {"HSE06": 5.55, "PBE0": 6.3, "r2SCAN": 4.79}, "binding_energies": {"at_fixed_charge": [{"reaction": "Mg_B(0) + H_i(+1) → Mg_B–H_i(+1)", "binding_eV": {"HSE06": 2.33, "PBE0": 2.34, "r2SCAN": 2.36, "r2SCAN_in_the_large_cell": 2.39}}, {"reaction": "Mg_B(-1) + H_i(+1) → Mg_B–H_i(0)", "binding_eV": {"HSE06": 3.47, "PBE0": 3.48, "r2SCAN": 3.47, "r2SCAN_in_the_large_cell": 3.55}}, {"reaction": "Mg_B(-1) + H_i(-1) → Mg_B–H_i(-2)", "binding_eV": {"HSE06": -0.32, "PBE0": -0.32, "r2SCAN": -0.29, "r2SCAN_in_the_large_cell": -0.4}}], "by_fermi_level_in_HSE06": [{"fermi_level": "the valence band's top", "reaction": "Mg_B(+1) + H_i(+1) + e⁻ → Mg_B–H_i(+1)", "binding_eV": {"HSE06": 1.35}}, {"fermi_level": "mid-gap", "reaction": "Mg_B(-1) + H_i(+1) → Mg_B–H_i(0)", "binding_eV": {"HSE06": 3.47}}, {"fermi_level": "the conduction band's bottom", "reaction": "Mg_B(-1) + H_i(-1) → Mg_B–H_i(-2)", "binding_eV": {"HSE06": -0.32}}], "between_neutral_defects_in_HSE06": {"binding_eV": {"HSE06": 5.24}, "with_their_carriers_in_the_crystal": []}}, "stable_charges_in_HSE06": [1, 0, -2], "charge_transition_levels": [{"transition": "(+1/0)", "above_valence_band_eV": {"HSE06": 0.71, "PBE0": 1.08, "r2SCAN": 0.42, "r2SCAN_in_the_large_cell": 0.45}, "below_conduction_band_in_HSE06_eV": 4.84}, {"transition": "(0/-2)", "above_valence_band_eV": {"HSE06": 4.94, "PBE0": 5.32, "r2SCAN": 4.34, "r2SCAN_in_the_large_cell": 4.44}, "below_conduction_band_in_HSE06_eV": 0.61}], "levels_of_metastable_charges_between": [{"transition": "(0/-1)", "above_valence_band_eV": {"HSE06": 5.11, "r2SCAN": 4.49}, "below_conduction_band_in_HSE06_eV": 0.44}, {"transition": "(-1/-2)", "above_valence_band_eV": {"HSE06": 4.77, "r2SCAN": 4.19}, "below_conduction_band_in_HSE06_eV": 0.78}], "parts_alone": {"Mg_B": {"stable_charges_in_HSE06": [1, 0, -1], "charge_transition_levels": [{"transition": "(+1/0)", "above_valence_band_eV": {"HSE06": 0.98, "PBE0": 1.35, "r2SCAN": 0.57, "r2SCAN_in_the_large_cell": 0.61}, "below_conduction_band_in_HSE06_eV": 4.57}, {"transition": "(0/-1)", "above_valence_band_eV": {"HSE06": 1.85, "PBE0": 2.22, "r2SCAN": 1.53, "r2SCAN_in_the_large_cell": 1.61}, "below_conduction_band_in_HSE06_eV": 3.7}]}, "H_i": {"stable_charges_in_HSE06": [1, -1], "charge_transition_levels": [{"transition": "(+1/-1)", "above_valence_band_eV": {"HSE06": 3.05, "PBE0": 3.42, "r2SCAN": 2.46, "r2SCAN_in_the_large_cell": 2.46}, "below_conduction_band_in_HSE06_eV": 2.5}], "levels_of_metastable_charges_between": [{"transition": "(+1/0)", "above_valence_band_eV": {"HSE06": 3.61, "PBE0": 4.0, "r2SCAN": 2.9, "r2SCAN_in_the_large_cell": 2.89}, "below_conduction_band_in_HSE06_eV": 1.94}, {"transition": "(0/-1)", "above_valence_band_eV": {"HSE06": 2.48, "PBE0": 2.85, "r2SCAN": 2.02, "r2SCAN_in_the_large_cell": 2.03}, "below_conduction_band_in_HSE06_eV": 3.07}]}}, "states": [{"method": "HSE06", "charge": 2, "stable_for_fermi_levels_eV": null, "net_spin_μB": 2, "structure": "One H lies between the sites, with 1 N at 1.02 Å. One Mg lies between the sites, with 4 N at 2.02 to 2.10 Å, 1 H at 2.31 Å and 1 B at 2.55 Å. A 3-fold site of B is empty, 1.18 Å from the H and 1.33 Å from the Mg. Those two atoms are 2.31 Å apart. Its largest moments, in μB, are 0.71 on N and 0.70 on N.", "energy_eV": {"HSE06": -1780.738}, "of_which_Kumagai_Oba_correction_eV": 1.44}, {"method": "HSE06", "charge": 1, "stable_for_fermi_levels_eV": [0.0, 0.71], "net_spin_μB": 1, "structure": "One Mg lies between the sites, with 4 N at 1.96 to 2.12 Å and 1 H at 2.12 Å. One H lies between the sites, with 1 N at 1.02 Å. A 3-fold site of B is empty, 1.25 Å from the Mg and 1.06 Å from the H. Those two atoms are 2.12 Å apart. Its largest moments, in μB, are 0.60 on N and 0.18 on N.", "energy_eV": {"HSE06": -1781.214}, "of_which_Kumagai_Oba_correction_eV": 0.417, "nearest_atoms": ["Mg 0.15 0.06 1.09", "H -0.37 -0.22 -0.94", "N -1.14 -0.62 -0.41", "N 1.56 -0.58 -0.10", "N 0.23 1.76 0.04"]}, {"method": "HSE06", "charge": 0, "stable_for_fermi_levels_eV": [0.71, 4.94], "net_spin_μB": 0, "structure": "One Mg lies between the sites, with 4 N at 1.91 to 2.16 Å and 1 H at 2.01 Å. One H lies between the sites, with 1 N at 1.02 Å. A 3-fold site of B is empty, 1.19 Å from the Mg and 0.97 Å from the H. Those two atoms are 2.01 Å apart.", "energy_eV": {"HSE06": -1780.501}, "of_which_Kumagai_Oba_correction_eV": 0, "nearest_atoms": ["Mg 0.15 0.09 1.04", "H -0.35 -0.19 -0.89", "N -1.14 -0.66 -0.44", "N 1.59 -0.69 0.05", "N 0.20 1.71 0.02"]}, {"method": "HSE06", "charge": -1, "stable_for_fermi_levels_eV": null, "net_spin_μB": 1, "structure": "One H lies between the sites, with 1 N at 1.02 Å. One Mg lies between the sites, with 4 N at 1.95 to 2.25 Å, 1 H at 2.07 Å and 1 B at 2.36 Å. A 3-fold site of B is empty, 1.07 Å from the H and 1.18 Å from the Mg. Those two atoms are 2.07 Å apart. Its largest moments, in μB, are 0.40 on B and 0.18 on Mg.", "energy_eV": {"HSE06": -1775.387}, "of_which_Kumagai_Oba_correction_eV": 0.244}, {"method": "HSE06", "charge": -2, "stable_for_fermi_levels_eV": [4.94, 5.55], "net_spin_μB": 0, "structure": "One Mg lies between the sites, with 4 N at 1.88 to 2.25 Å. One H lies between the sites, with 1 B at 1.21 Å. A 3-fold site of B is empty, 1.18 Å from the Mg and 2.22 Å from the H. Those two atoms are 3.25 Å apart.", "energy_eV": {"HSE06": -1770.613}, "of_which_Kumagai_Oba_correction_eV": 1.138, "nearest_atoms": ["Mg -0.47 0.25 1.35", "H 0.86 -0.49 -1.52", "B 0.86 -0.49 -2.74", "N -1.77 -0.56 0.26", "N -0.38 1.88 0.42", "N 1.13 -0.63 0.92"]}, {"method": "HSE06", "charge": -3, "stable_for_fermi_levels_eV": null, "net_spin_μB": 1, "structure": "One Mg lies between the sites, with 4 N at 1.91 to 2.40 Å and 1 B at 2.39 Å. One H lies between the sites, with 1 B at 1.21 Å. A 3-fold site of B is empty, 1.14 Å from the Mg and 2.25 Å from the H. Those two atoms are 3.27 Å apart. Its largest moments, in μB, are 0.44 on B and 0.15 on Mg.", "energy_eV": {"HSE06": -1763.984}, "of_which_Kumagai_Oba_correction_eV": 2.628}], "search": {"charges_tried": [-4, -3, -2, -1, 0, 1, 2], "r2SCAN_relaxations_in_the_small_cell": 396, "r2SCAN_relaxations_in_the_main_cell": 33, "HSE06_relaxations": 17}, "host_crystal": {"lattice": "measured (Wyckoff, Crystal Structures, volume 1, 1963), with the atoms relaxed in r²SCAN", "primitive_cell_Å": ["2.5040 0.0000 0.0000", "-1.2520 2.1685 0.0000", "0.0000 0.0000 6.6610"], "atoms_Å": ["B 0.0000 1.4457 1.6652", "B 1.2520 0.7228 4.9958", "N 0.0000 1.4457 4.9958", "N 1.2520 0.7228 1.6652"], "static_permittivity_in_r2SCAN_xx_yy_zz": [6.2, 6.2, 3.1], "supercells": {"small": {"atoms": 96, "nearest_image_Å": 10}, "main": {"atoms": 168, "nearest_image_Å": 12.8, "matrix": [[-2, 3, -1], [-2, 3, 1], [5, 3, -1]], "k_point": [0.23, 0.27, 0.25]}, "large": {"atoms": 344, "nearest_image_Å": 15.9}}}, "notes_on_the_results": {"notes_with_values_in_HSE06_unless_they_name_another_method": ["No state of H_i(-2) was found, as each relaxation that ended had changed it into other defects or distorted the whole cell."]}, "run_times": ["search of many r²SCAN relaxations, four at a time, in the small cell, 11 runs (96 to 97 atoms): 658 to 1,486 s each on 16 vCPUs (AMD EPYC).", "r²SCAN relaxation, in the main cell, 34 runs: 33 to 192 s each on 8 vCPUs (AMD EPYC, Intel Xeon).", "HSE06 band edges, in the primitive cell (4 atoms): 6 s on 32 vCPUs (AMD EPYC).", "r²SCAN band edges, in the primitive cell, 2 runs (4 atoms): 7 s each on 32 vCPUs (AMD EPYC).", "HSE06 relaxation, in the main cell, 18 runs: 5 to 18 s each on one H100.", "HSE06 relaxation, in the main cell, which ended unfinished: 22 s on one H100.", "r²SCAN relaxation, in the large cell, 4 runs: 4 to 7 s each on one H100.", "PBE0 relaxation, in the main cell, 4 runs: 5 to 9 s each on one H100.", "PBE0 band edges, in the primitive cell (4 atoms): 7 s on 32 vCPUs (AMD EPYC)."]}